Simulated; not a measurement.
{"formula": "SrAu3Ga4", "space_group": "P4/mmm", "property": "Bader charges", "method": {"name": "r²SCAN, with Bader's analysis of the density", "program": "our DFT code", "known_error": "In our tests on over 100 crystals, our DFT code's and VASP's mean charges of an element differed by 0.01 e in the median, and by about 0.3 e at most, in perchlorates, where our DFT code's match a calculation with all the electrons."}, "notes": ["Sites are numbered by element in the order of the structure's list, and are given only where an element's atoms differ by 0.05 e or more.", "A Bader charge is not an oxidation state: in a salt it's usually smaller, and in an alloy it also counts how the atoms share the space.", "Our own script averages the atoms' charges, and gives any maximum of the density on a bond between two like atoms of a non-metal or metalloid to those atoms.", "Electrons between the atoms, as in an electride, count as an atom's unless the density has a maximum there.", "The values leave out spin–orbit coupling."], "structure": {"cell": {"a": 4.391, "c": 8.569}, "sites": [["Sr", "1a", 0, 0, 0], ["Au", "1b", 0, 0, 0.5], ["Au", "2h", 0.5, 0.5, 0.1623], ["Ga", "4i", 0, 0.5, 0.3289]], "relaxed_in": "r²SCAN", "starting_structure": "a calculated one from the Materials Project"}, "values": {"mean_charges_e": {"Sr": 1.46, "Au": -1.11, "Ga": 0.47}, "charges_of_unlike_sites_e": {"Au1": -1.16, "Au2": -1.09}, "mean_basin_volumes_Å3": {"Sr": 19.2, "Au": 26.6, "Ga": 16.5}}, "ground_state": {"method": "r²SCAN", "program": "our DFT code", "energy_above_hull_meV_per_atom": 2, "magnetic_order": "none"}, "run_times": {"this_property": ["Our DFT code, r²SCAN single point with Bader charges (8 atoms, 512 k-points): 19 s on 4 vCPUs (AMD EPYC)."]}}